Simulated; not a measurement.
{"fragment": "HCO", "formula": "CHO", "covered_by": "Cl*, 6 in the cell, or 5.9 a nm²", "face": "Ru(0001)", "about": "Part of a network of reactions for the thermal atomic layer deposition of Ru on itself. The slab was cut from the crystal at rev-vdW-DF2's lattice (a = 2.711, c = 4.276 Å), and is 6.4 Å thick, with its lowest 50% of atoms held. In rev-vdW-DF2's tests of this slab with Cl, CO and an adatom, a finer k-mesh than the energies' moved an energy of adsorption by up to 0.01 eV (0.5%), a wider cell (where the site was the same) by 0.01 eV (0.6%), and more held layers by 0.07 eV (3.3%), where the percentages are of those energies' mean size.", "method": "Plane-wave PAW DFT in our DFT code. rev-vdW-DF2 made the structures and vibrations, from starts that learned potentials proposed, and r²SCAN+rVV10, optB88-vdW and RPBE are single points on those structures. optB88-vdW is close kin to rev-vdW-DF2, so their agreement shows little. RPBE has no dispersion, so it binds large fragments too weakly, to the slab and to each other. A star marks what is adsorbed. Energies are electronic, with no zero-point energy unless they say so. PET-MAD ran with D3 dispersion. The slab is Ru64, with its lowest 32 atoms held, in a cell of 1.02 nm² by 22.5 Å, with a dipole correction. Its k-mesh is 2×2 shifted for structures and 3×3 shifted for energies, which are extrapolated from a Gaussian smearing of 0.2 eV. Each energy had a search for lower electronic states. rev-vdW-DF2's also tested for a magnet, and the other methods have spin only where it found one. In a bond or a structure the slab's atoms are marked (s) and the layer's (l), and z is from the slab's highest atom under the layer alone. Atoms count as bonded within 1.22 times the sum of their covalent radii plus 0.1 Å, and hollows of different stacking aren't told apart. Wavenumbers are with the slab held still, so by the reduced mass the stretch of a bond to one of its atoms is too low, by up to about half where that atom is much the lighter. The layer is held still too, so the stretch of a heavy atom's bond to one of its light atoms can be several times too low. The layer's copies are spectators, and whatever the equation names is added to them. Every structure has that same count, which stay whole on the slab but are arranged anew, and its energy is taken against the layer alone, as its own search arranged it, which needn't be the lowest way. What is added can squeeze the spectators into the rest of a small cell, which can cost more than on a wide face at this coverage. Only a metal atom that is added, bare or in a complex, may bond to spectators, and not if one of its ligands is their like. Any other bond to one counts as another species, and so as another step. Whether such a layer would form, or last at a process's temperature, isn't tested here.", "the_layer_alone_in_rev-vdW-DF2": {"copies_by_their_bonds": {"Cl to 3 Ru": 4, "Cl to 2 Ru": 2}}, "known_errors": ["Against 9 binding energies of H, O and small molecules on Ru, Rh and Ir, derived from measurements, the mean absolute error was 0.33 eV (29% of the mean size) in rev-vdW-DF2, 0.49 (43%) in r²SCAN+rVV10, 0.33 (29%) in optB88-vdW and 0.29 (25%) in RPBE. In rev-vdW-DF2, all of them were too strong. RPBE's error is mostly that of NH₃ and two alkanes, which it binds too weakly or not at all. In rev-vdW-DF2, 7 differences between them of over 0.2 eV (0.61 on average) were 25% off, and 100% had the right sign. So rev-vdW-DF2 missed our pass mark (0.2 eV and 25%, with differences under 50% off and 85% right in sign). Trends between faces are barely tested. No measured case had a halogen, a precursor or a large ligand, or was on Mo or a compound.", "That check is of clean faces. Among spectators only two values were checked, water's binding among O on Ru and CO's barrier to burning among O on Rh (with 0.44 of a layer, against the measured 0.5), and the mean absolute error was 0.18 eV (20% of the mean size) in rev-vdW-DF2, 0.33 (37%) in r²SCAN+rVV10, 0.18 (21%) in optB88-vdW and 0.27 (30%) in RPBE. These are too few for a pass.", "A lower arrangement may exist. A fragment that is no step's reactant has seldom had such a start.", "Of 161 random states and tops on covered faces, a search twice as long from another seed found one lower by over 0.1 eV for 29 (18%), by 1.12 eV at most, and only a higher one for 25. It found one for 1 of the 2 that had none.", "In 14 random cases with no spin in the narrower cells, VASP's r²SCAN+rVV10 gave the saddles' heights over their two ends within 0.008 eV of this program's on average (1.0% of their mean size), and 0.04 eV at worst."], "search": "The learned potential PET-MAD relaxed 72 starts, and then 32 changes to the lowest. Some were set aside, as it bonded to a spectator (15 starts); it broke up (2 starts). Another learned potential relaxed the lowest again. DFT relaxed 5 of the proposed structures.", "reaction": "CH4(g) + H2O(g) → HCO* + 2.5 H2(g)", "its_energy_eV": {"covered": {"rev-vdW-DF2": 1.35, "r²SCAN+rVV10": 1.51, "optB88-vdW": 1.28, "RPBE": 2.15, "range": "0.87 eV, 55% of their mean size (0.23 eV without RPBE)", "signs": "agree"}, "clean": {"rev-vdW-DF2": 1.14, "r²SCAN+rVV10": 1.23, "optB88-vdW": 1.13, "RPBE": 1.88}}, "rise_from_the_clean_face_eV": {"rev-vdW-DF2": 0.21, "r²SCAN+rVV10": 0.28, "optB88-vdW": 0.15, "RPBE": 0.27, "range": "0.13 eV, 57% of their mean size (0.13 eV without RPBE)", "signs": "agree"}, "in_rev-vdW-DF2": {"bonded": "C to 3 Ru; O to 1 Ru", "bonded_on_the_clean_face": "C to 2 Ru; O to 2 Ru", "bonds_to_the_slab_Å": {"C1–Ru(s)": [2.12, 2.13, 2.49], "O3–Ru(s)": [2.06]}, "own_bonds_Å": {"C1–H2": 1.11, "C1–O3": 1.3}, "bader_charge_e": -0.5, "bader_charges_e": {"C1": 0.42, "H2": 0.07, "O3": -1.0}, "work_function_eV": {"the_layer_alone": 5.26, "with_it": 5.33}, "wavenumbers_cm-1": "187 204 367 379 501 784 1195 1203 2874", "to_the_nearest_spectators_Å": ["C1–Cl(l) 3.04", "C1–Cl(l) 3.14", "H2–Cl(l) 3.32"], "structure_Å": "C1 0.00 0.00 1.65; H2 0.00 -0.68 2.53; O3 -0.02 1.27 1.96; Ru(s) -1.35 -0.55 0.11; Ru(s) 0.02 1.84 -0.02; Ru(s) 1.42 -0.51 0.14; Cl(l) 2.95 -0.59 2.07; Cl(l) -2.77 -1.44 1.94; Cl(l) 1.19 -3.73 1.96"}, "doubts": ["Some of these results are doubtful; see the notes after them."], "notes_on_the_results": {"doubts": ["In rev-vdW-DF2 2 of 5 starts of HCO* on the clean face didn't stay as they were. The lowest of those became CO* + H*, 1.00 eV below the given state, which may be short-lived."]}, "run_times": ["a search for a fragment's layers with the learned potential PET-MAD (77 atoms): 969 s on 16 vCPUs (AMD EPYC).", "anneals by molecular dynamics, and relaxations with a learned potential, and not DFT (70 atoms): 92 s on one shared H100.", "relaxations with a learned potential, and not DFT, 2 runs (70 to 73 atoms): 1 s each on one shared H100.", "rev-vdW-DF2 relaxation of a slab in our DFT code, 9 runs (70 to 73 atoms): 33 to 283 s each on 16 vCPUs (AMD EPYC, Intel Xeon).", "rev-vdW-DF2 single point on a slab in our DFT code, with a search for lower electronic states, 3 runs (70 to 73 atoms): 41 to 796 s each on 16 vCPUs (AMD EPYC, Intel Xeon).", "a search for a fragment's poses with the learned potential PET-MAD (67 atoms): 106 s on 16 vCPUs (AMD EPYC).", "a search for a fragment's poses among spectators with the learned potential PET-MAD (73 atoms): 277 s on 16 vCPUs (AMD EPYC).", "r²SCAN+rVV10 single point on a slab in our DFT code, with a search for lower electronic states, 2 runs (70 to 73 atoms): 159 to 298 s each on 16 vCPUs (Intel Xeon).", "optB88-vdW single point on a slab in our DFT code, with a search for lower electronic states, 2 runs (70 to 73 atoms): 43 to 47 s each on 16 vCPUs (AMD EPYC).", "RPBE single point on a slab in our DFT code, with a search for lower electronic states, 2 runs (70 to 73 atoms): 26 to 151 s each on 16 vCPUs (AMD EPYC, Intel Xeon).", "rev-vdW-DF2 force constants of an adsorbate by finite differences in our DFT code (73 atoms): 255 s on 16 vCPUs (AMD EPYC)."]}